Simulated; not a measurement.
{"formula": "LiBaGe2", "space_group": "Pnma", "property": "electric field gradients and quadrupole couplings", "method": {"name": "r²SCAN", "program": "dft", "known_error": "In our tests on 74 crystals, 83 quadrupole couplings of various elements lay typically 10% from the measured ones, and within 25% four times in five, though small ones can be far off."}, "notes": ["The gradients are for atoms at rest. Vzz is the tensor's principal value of largest size. A coupling is the size of eQVzz/h, for the isotope's tabulated quadrupole moment Q (Stone, IAEA, INDC(NDS)-0833, 2021). A site's number counts its element's sites in the structure's order."], "caution": "Some of these results are doubtful; see the notes after them.", "values": {"sites": {"Li": {"Vzz_1e21_V_per_m2": 0.09, "asymmetry": 0.04, "Vzz_axis": "at 87° to its shortest bond (to Ge)", "isotope": "7Li", "quadrupole_coupling_size_MHz": 0.082, "highest_NQR_line_MHz": 0.041}, "Ba": {"Vzz_1e21_V_per_m2": -4.0, "asymmetry": 0.31, "isotope": "137Ba", "quadrupole_coupling_size_MHz": 22.8, "highest_NQR_line_MHz": 11.6}, "Ge1": {"Vzz_1e21_V_per_m2": 5.61, "asymmetry": 0.44, "isotope": "73Ge", "quadrupole_coupling_size_MHz": 26.6, "highest_NQR_line_MHz": 4.36}, "Ge2": {"Vzz_1e21_V_per_m2": 4.79, "asymmetry": 0.72, "isotope": "73Ge", "quadrupole_coupling_size_MHz": 22.7, "highest_NQR_line_MHz": 3.62}}}, "structure": {"cell": {"a": 7.424, "b": 4.649, "c": 11.908}, "sites": [["Li", "4c", 0.1153, 0.25, 0.0636], ["Ba", "4c", 0.134, 0.25, 0.36], ["Ge", "4c", 0.0348, 0.25, 0.8393], ["Ge", "4c", 0.2021, 0.25, 0.6537]], "relaxed_in": "r²SCAN", "starting_structure": "a calculated one from the Materials Project"}, "ground_state": {"method": "r²SCAN", "program": "dft", "energy_above_hull_meV_per_atom": 0, "magnetic_order": "none"}, "notes_on_the_results": {"notes": ["Among the atoms of Li, Vzz lies along 2 different directions.", "At Ba, Ge1 and Ge2, a coarser mesh of k-points may change the gradient by up to a quarter, or by 0.04 × 10²¹ V/m² where it is small."]}, "run_times": {"this_property": ["r²SCAN single point with electric field gradients, 2 runs (16 atoms): 16 s (210 k-points) and 20 s (462 k-points) on 16 vCPUs (AMD EPYC)."]}}